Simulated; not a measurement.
{"formula": "LaPd2Bi", "space_group": "Pmmn", "property": "band gap", "method": {"name": "HSE06, without phonons or spin–orbit coupling, but for the values that name the coupling", "program": "dft", "known_error": "In our tests HSE06 closed several narrow gaps, of up to 0.3 eV, and an optical one of 0.75 eV. A zero can also be false where the real crystal has a lower symmetry."}, "values": {"band_gap_eV": 0.0, "band_gap_with_spin_orbit_eV": 0.0}, "structure": {"origin_choice": 2, "cell": {"a": 4.861, "b": 7.058, "c": 5.366}, "sites": [["La", "2a", 0.25, 0.25, 0.1858], ["Pd", "4e", 0.25, 0.0341, 0.6387], ["Bi", "2b", 0.25, 0.75, 0.2504]], "relaxed_in": "r²SCAN", "starting_structure": "a calculated one from the Alexandria database"}, "ground_state": {"method": "r²SCAN", "program": "dft", "energy_above_hull_meV_per_atom": 76, "band_gap_eV": 0.0, "band_gap_with_spin_orbit_eV": 0.0, "magnetic_order": "none"}, "notes_on_the_results": {"notes": ["When HSE06 is made self-consistent with spin–orbit coupling, there is still no gap."]}, "run_times": {"this_property": ["HSE06 single point with band energies (8 atoms, 96 k-points, bands at 9 k-points): 27 s on 16 vCPUs (AMD EPYC).", "r²SCAN+SOC single point with band energies (8 atoms, 144 k-points, with a search for the band edges over many further k-points): 18 s on 16 vCPUs (AMD EPYC).", "HSE06+SOC single point with band energies (8 atoms, 96 k-points, bands at 3 k-points): 2.4 min on 32 vCPUs (AMD EPYC).", "Together these used 88 vCPU-minutes."]}}